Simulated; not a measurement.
{"formula": "Ba6Si2I3Cl", "space_group": "C2/m", "property": "relaxed structure and formation energy", "method": {"name": "r²SCAN+rVV10", "program": "dft"}, "notes": ["A learned potential took the relaxation's first steps, and DFT finished it. No distortion of lower symmetry was looked for, except any that an order of spins or orbitals brings, so the crystal may be unstable against one.", "The values with spin–orbit coupling rest on a further run, with no atom moved. All the others leave it out.", "The hull is built from a list of measured and predicted phases of these elements, in the same method. Most of those were relaxed by a learned potential and then loosely by DFT, which in a few left the potential's cell as it was.", "A label such as Ba1 counts that element's sites, in the structure's order.", "The formation energy is relative to bcc Ba, diamond Si, solid I₂ and Cl₂ molecules.", "Our list of phases has no other structure of this formula, so none was compared."], "caution": "Some of these results are doubtful; see the notes after them.", "structure": {"cell": {"a": 21.698, "b": 4.855, "c": 9.847, "beta": 107.01}, "sites": [["Ba", "4i", 0.1642, 0, 0.6071], ["Ba", "4i", 0.1769, 0, 0.0538], ["Ba", "4i", 0.4875, 0, 0.2641], ["Si", "4i", 0.3413, 0, 0.1847], ["I", "2a", 0, 0, 0], ["I", "4i", 0.3381, 0, 0.6743], ["Cl", "2c", 0, 0, 0.5]], "relaxed_in": "r²SCAN+rVV10", "before_relaxation": {"source": "a calculated one from the Alexandria database", "space_group": "C2/m", "cell": {"a": 22.05, "b": 4.877, "c": 10.102, "beta": 106.3}, "sites": [["Ba", "4i", 0.1668, 0, 0.615], ["Ba", "4i", 0.1775, 0, 0.054], ["Ba", "4i", 0.4839, 0, 0.2594], ["Si", "4i", 0.3392, 0, 0.1792], ["I", "2a", 0, 0, 0], ["I", "4i", 0.3398, 0, 0.6707], ["Cl", "2c", 0, 0, 0.5]]}}, "values": {"formation_energy_eV_per_atom": -1.404, "energy_above_hull_meV_per_atom": 42, "cohesive_energy_eV_per_atom": 3.79, "band_gap_eV": 0.0, "states_at_fermi_level_per_eV_per_atom": 0.12, "unenhanced_sommerfeld_coefficient_mJ_per_K2_per_mol_of_atoms": 0.28, "density_g_per_cm3": 4.34, "volume_Å3_per_atom": 41.33, "magnetic_order": "none", "formation_energy_with_spin_orbit_eV_per_atom": -1.398, "band_gap_with_spin_orbit_eV": 0.0, "states_at_fermi_level_with_spin_orbit_per_eV_per_atom": 0.12, "dimensions_of_bonding": 3, "is_polar": false, "nearest_neighbours_Å": {"Ba–Si": 3.04, "Ba–Cl": 3.32, "Ba–I": 3.62}, "neighbours": {"Ba1": "2 Si at 3.20 Å, 1 Cl at 3.41 Å and 3 I (1 at 3.64 and 2 at 3.67 Å)", "Ba2": "3 Si (2 at 3.32 and 1 at 3.42 Å) and 3 I (2 at 3.70 and 1 at 3.72 Å)", "Ba3": "1 Si at 3.04 Å, 2 Cl at 3.32 Å and 3 I (2 at 3.62 and 1 at 3.65 Å)", "Si": "6 Ba at 3.04 to 3.42 Å [octahedron, uneven bonds, angles 81 to 99°]", "I1 and I2": "6 Ba at 3.62 to 3.72 Å [IBa₆ octahedron, angles 79 to 101°]", "Cl": "6 Ba (4 at 3.32 and 2 at 3.41 Å) [ClBa₆ octahedron, angles 85 to 95°]"}, "lowest_mixture_of_other_formulas": [{"formula": "Ba3SiI2", "space_group": "Fddd", "share_of_atoms": 0.75, "formation_energy_eV_per_atom": -1.344, "structure_is_from": "the Materials Project"}, {"formula": "BaCl2", "space_group": "Pnma", "share_of_atoms": 0.125, "formation_energy_eV_per_atom": -3.03, "structure_is_from": "the Materials Project"}, {"formula": "Ba2Si", "space_group": "Pnma", "share_of_atoms": 0.125, "formation_energy_eV_per_atom": -0.471, "structure_is_from": "the Materials Project"}], "energy_above_that_mixture_meV_per_atom": 42}, "notes_on_the_results": {"notes": ["The states at the Fermi level are averaged over about 0.1 eV. Its bands overlap so little that this average may be what gives it most of them, so they and the Sommerfeld coefficient are only rough.", "Through its 3 I and 1 Cl, Ba1 shares edges with 5 Ba, and corners with 10 Ba (Ba–Cl/I–Ba 80 to 180°). Through its 3 I, Ba2 shares edges with 3 Ba, and corners with 9 Ba (Ba–I–Ba 79 to 180°). Through its 3 I and 2 Cl, Ba3 shares edges with 8 Ba, and corners with 9 Ba (Ba–Cl/I–Ba 79 to 180°). That count leaves out Si.", "No moments survive from a start with parallel spins.", "Any gap is under 0.05 eV, as the valence and conduction bands touch or nearly do.", "With spin–orbit coupling any gap is at most 0.02 eV.", "Its bands, in r²SCAN+rVV10, touch or overlap only slightly, and that functional can close a real gap."], "on_the_method": {"known_error": "On compounds with a large volume per atom in our tests, it missed measured formation enthalpies by 0.06 eV per atom and volumes by 1.7% on average. Its competing phases and elements may have used any of our builds. Put on one zero, their energies agreed within 0.13 meV per atom in nine of ten, but about one magnetic run in fifty ended in another state."}}, "run_times": {"relaxation_and_ground_state": ["The learned potential PET-MAD, first guess at the structure, which DFT may not use (12 atoms): 12 s on 4 vCPUs (AMD EPYC).", "r²SCAN+rVV10 single point (12 atoms, 24 k-points, spin-polarised): 26 s on 4 vCPUs (Intel Xeon).", "r²SCAN+rVV10 single point, 2 runs (12 atoms, 80 k-points, light settings): 10 s and 16 s (spin-polarised) on 16 vCPUs (Intel Xeon).", "r²SCAN+rVV10 relaxation, 2 runs (12 atoms): 23 s (200 k-points, 2 steps) and 27 s (96 k-points, 7 steps) on 16 vCPUs (Intel Xeon).", "r²SCAN+rVV10 single point with band energies, 3 runs (12 atoms, 96 k-points): from 13 s (bands at 157 k-points) to 23 s (bands at 22 k-points) on 16 vCPUs, summing to 50 s.", "r²SCAN+rVV10 single point with density of states (12 atoms, 36 k-points, 288-point k-mesh for the density of states): 30 s on 16 vCPUs (Intel Xeon).", "r²SCAN+rVV10+SOC single point with density of states (12 atoms, 36 k-points, 288-point k-mesh for the density of states): 2.0 min on 16 vCPUs (AMD EPYC).", "r²SCAN+rVV10+SOC single point with band energies (12 atoms, 36 k-points, bands at 12 k-points): 24 s on 16 vCPUs (Intel Xeon).", "Together these used 83 vCPU-minutes."]}}